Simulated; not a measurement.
{"fragment": "Hf(CH3O)(MeCp)2(NH2)", "formula": "HfC13H19NO", "abbreviations": {"MeCp": "methylcyclopentadienyl, C6H7"}, "face": "HfN(100)", "about": "Part of a network of reactions for the thermal atomic layer deposition of HfN on itself. The slab was cut from the crystal at rev-vdW-DF2's lattice (a = 4.529 Å), and is 6.9 Å thick, with its lowest 50% of atoms held and Hf and N outermost. In rev-vdW-DF2 it had the lowest surface energy of 6 endings with the film's own formula, of 6 low-index faces that aren't polar, each in its smallest cell. In rev-vdW-DF2's tests of this slab with Cl, CO and an adatom, a finer k-mesh than the energies' moved an energy of adsorption by up to 0.02 eV (1.1%), a wider cell (where the site was the same) by 0.01 eV (0.6%), and more held layers by 0.07 eV (3.0%), where the percentages are of those energies' mean size. Its low work function can bring the program's warning of density in the vacuum, but 7.5 Å more vacuum moved the energies of NH₃, NH₂ and Br by at most 0.001 eV (0.1% of their binding). Vibrations are taken on a rigid slab, so by the reduced mass the stretch of a bond to one of its N, other than H's, can be a quarter or more too low.", "method": "Plane-wave PAW DFT. rev-vdW-DF2 made the structures and vibrations, from starts that learned potentials proposed, and r²SCAN+rVV10, optB88-vdW and RPBE are single points on those structures. optB88-vdW is close kin to rev-vdW-DF2, so their agreement shows little, and RPBE has no dispersion, so it binds large fragments too weakly. A star marks what is adsorbed. Each fragment is alone in its cell on a clean face, where a film that grows is crowded and rough. Energies are electronic, with no zero-point energy unless they say so. The slab is Hf60N60, with its lowest 60 atoms held, in a cell of 1.54 nm² by 27.5 Å, with a dipole correction. Its k-mesh is 2×2 shifted for structures and 3×3 shifted for energies, which are extrapolated from a Gaussian smearing of 0.2 eV. Each energy had a search for lower electronic states. rev-vdW-DF2's also tested for a magnet, and the other methods have spin only where it found one. Free molecules and solids were relaxed in rev-vdW-DF2 too, in cells and meshes of their own, and each method has one cutoff for them and the slab. Atoms count as bonded within 1.22 times the sum of their covalent radii plus 0.1 Å, and hollows of different stacking aren't told apart. Wavenumbers are with the slab held still, so by the reduced mass the stretch of a bond to one of its atoms is too low, by up to about half where that atom is much the lighter.", "search": "The learned potential PET-MAD relaxed 112 starts, which were made by docking it at random sites. It then tried 96 changes to the lowest. Another learned potential relaxed 144 more starts. DFT relaxed 4 of the proposed structures.", "known_errors": ["Against 9 binding energies of H, O and small molecules on Ru, Rh and Ir, derived from measurements, the mean absolute error was 0.33 eV (29% of the mean size) in rev-vdW-DF2, 0.49 (43%) in r²SCAN+rVV10, 0.33 (29%) in optB88-vdW and 0.29 (25%) in RPBE. In rev-vdW-DF2, all of them were too strong. RPBE's error is mostly that of NH₃ and two alkanes, which it binds too weakly or not at all. In rev-vdW-DF2, 7 differences between them of over 0.2 eV (0.61 on average) were 25% off, and 100% had the right sign. So rev-vdW-DF2 missed our pass mark (0.2 eV and 25%, with differences under 50% off and 85% right in sign). Trends between faces are barely tested. No measured case had a halogen, a precursor or a large ligand, or was on Mo or a compound.", "In all 26 whole reactions that were checked against tabulated enthalpies (of metal halides, carbonyls and RuO₄), all four methods put the way from the gaseous precursor to the film too far uphill, by a mean 1.6 to 1.9 eV a molecule (47% to 57% of the mean size). Their spread doesn't show this error, and how it's shared among the steps is unknown.", "A random 75 early fragments were searched again, about three times as hard and from another seed. In rev-vdW-DF2 that found a state over 0.1 eV lower (3% of a mean formation energy) in 6 of them, by at most 0.8 eV. The larger ones among them had had about 50 to 65 starts on PET-MAD, where later ones have 112."], "first_starts_that_became_something_else_on_PET-MAD": {"Hf(cyclo[CH(C(CH)(CH3))CHCH])(CH3O)(MeCp)(NH2)*": 1, "Hf(MeCp)2(NH2)* + CH3O*": 1, "Hf(CH3CCHCHCHCHOCH3)(MeCp)(NH2)*": 1, "Hf(CH3O)(MeCp)(NH2)* + (MeCp)*": 1}, "formation_energy_eV": {"reaction": "Hf(solid) + 13 CH4(g) + H2O(g) + NH3(g) → Hf(CH3O)(MeCp)2(NH2)* + 19 H2(g)", "rev-vdW-DF2": 7.23, "r²SCAN+rVV10": 8.09, "optB88-vdW": 6.67, "RPBE": 12.3, "range": "5.63 eV, 66% of their mean size (1.42 eV without RPBE)", "signs": "agree"}, "in_rev-vdW-DF2": {"bonded": "Hf to 4 Hf and 1 N; C to 1 Hf (×2); O to 1 Hf; N to 1 Hf", "bonds_to_the_slab_Å": {"Hf1–N(s)": [2.24], "Hf1–Hf(s)": [3.19, 3.25, 3.28, 3.42], "C11–Hf(s)": [2.65], "C20–Hf(s)": [2.74], "O32–Hf(s)": [2.17], "N33–Hf(s)": [2.24]}, "own_bonds_Å": {"C2–C6": 1.5, "C6–C7": 1.41, "C7–C9": 1.41, "Hf1–C11": 2.82, "C9–C11": 1.44, "Hf1–C13": 2.46, "C6–C13": 1.43, "C11–C13": 1.47, "Hf1–C19": 2.6, "C15–C19": 1.49, "Hf1–C20": 2.49, "C19–C20": 1.44, "Hf1–C22": 2.51, "C20–C22": 1.44, "Hf1–C24": 2.56, "C22–C24": 1.41, "Hf1–C26": 2.6, "C19–C26": 1.41, "C24–C26": 1.43, "Hf1–O32": 2.17, "C28–O32": 1.42, "Hf1–N33": 2.22}, "bader_charge_e": -0.77, "bader_charges_e": {"Hf1": 2.0, "C2": 0.04, "C6": -0.02, "C7": -0.08, "C9": -0.11, "C11": -0.32, "C13": -0.24, "C15": 0.03, "C19": -0.09, "C20": -0.32, "C22": -0.15, "C24": -0.13, "C26": -0.14, "C28": 0.51, "O32": -1.23, "N33": -1.32}, "work_function_eV": {"clean": 2.87, "with_it": 2.67}, "d_band_centre_of_the_bonded_atoms_when_clean_eV": 1.44, "largest_move_of_a_slab_atom_Å": 0.15, "wavenumbers_cm-1": "56 57 60 79 86 99 111 118 120 130 137 153 155 159 161 180 214 224 227 245 257 274 301 320 321 334 352 397 407 448 536 588 590 599 610 623 629 670 678 698 715 752 771 794 803 837 857 858 882 915 932 953 970 979 994 1006 1012 1017 1029 1033 1039 1072 1126 1147 1193 1201 1203 1225 1302 1333 1335 1350 1358 1385 1386 1397 1411 1420 1431 1433 1440 1443 1452 1471 1476 1496 2868 2916 2918 2929 2946 2954 2963 2966 2983 3009 3013 3039 3083 3096 3107 3118 3156 3302 3419", "poses_and_their_eV_above_it_on_the_structures_mesh": [["Hf to 4 Hf and 1 N; C to 1 Hf (×2); O to 1 Hf; N to 1 Hf", 0.0], ["Hf to 4 Hf and 1 N; C to 1 Hf (×2); H to 1 Hf; C to 2 Hf; O to 1 Hf; N to 1 Hf", 0.36], ["O to 1 Hf; N to 1 Hf", 0.86], ["O to 1 Hf; N to 1 Hf", 0.91]], "structure_Å": "Hf1 0.00 0.00 2.32; C2 2.13 0.81 5.89; H3 1.13 0.67 6.33; H4 2.72 1.40 6.60; H5 2.61 -0.18 5.83; C6 2.05 1.49 4.56; C7 3.15 2.03 3.86; H8 4.19 1.98 4.18; C9 2.68 2.70 2.71; H10 3.25 3.41 2.12; C11 1.26 2.50 2.61; H12 0.59 3.25 2.17; C13 0.87 1.75 3.80; H14 -0.09 1.88 4.30; C15 -3.42 -0.68 3.46; H16 -4.10 -1.54 3.58; H17 -3.63 -0.23 2.47; H18 -3.66 0.06 4.24; C19 -2.00 -1.13 3.54; C20 -1.36 -2.06 2.66; H21 -1.91 -2.72 1.97; C22 -0.06 -2.35 3.19; H23 0.66 -3.04 2.75; C24 0.13 -1.56 4.34; H25 1.02 -1.51 4.95; C26 -1.07 -0.80 4.55; H27 -1.24 -0.11 5.37; C28 -2.21 2.40 2.99; H29 -2.21 2.07 4.04; H30 -3.26 2.58 2.69; H31 -1.66 3.35 2.92; O32 -1.64 1.41 2.15; N33 2.13 -0.62 2.21; H34 2.42 -1.37 2.84; H35 2.79 0.16 2.38; Hf(s) -1.89 1.34 0.00; Hf(s) 1.28 2.14 -0.02; Hf(s) -1.12 -1.81 -0.06; Hf(s) 2.04 -1.03 0.00; N(s) 0.08 0.18 0.08"}, "run_times": ["a search for a fragment's poses with the learned potential PET-MAD (155 atoms): 2,022 s on 16 vCPUs (AMD EPYC).", "relaxations with a learned potential, and not DFT (155 atoms): 55 s on one shared H100.", "rev-vdW-DF2 relaxation of a slab, 5 runs (120 to 155 atoms): 125 to 3,117 s each on 16 vCPUs (AMD EPYC, Intel Xeon).", "a run of the DFT code that needed more memory, 2 runs (120 to 155 atoms): 345 to 486 s each on 16 vCPUs (AMD EPYC).", "rev-vdW-DF2 single point on a slab, with a search for lower electronic states, 2 runs (120 to 155 atoms): 784 to 1,102 s each on 32 vCPUs (AMD EPYC, Intel Xeon).", "r²SCAN+rVV10 single point on a slab, with a search for lower electronic states, 2 runs (120 to 155 atoms): 772 to 994 s each on 16 vCPUs (AMD EPYC, Intel Xeon).", "optB88-vdW single point on a slab, with a search for lower electronic states, 2 runs (120 to 155 atoms): 323 to 653 s each on 16 vCPUs (Intel Xeon).", "RPBE single point on a slab, with a search for lower electronic states, 2 runs (120 to 155 atoms): 211 to 226 s each on 16 vCPUs (AMD EPYC, Intel Xeon).", "rev-vdW-DF2 single point on a slab, with a search for lower electronic states (120 atoms): 122 s on 16 vCPUs (AMD EPYC).", "rev-vdW-DF2 force constants of an adsorbate by finite differences in the DFT code, 6 runs (155 atoms): 1,913 to 3,055 s each on 16 vCPUs (AMD EPYC, Intel Xeon)."]}